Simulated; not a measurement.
{"formula": "Cu6TiTaS8", "space_group": "P-4m2", "property": "optical response and colour of a metal", "method": {"name": "r²SCAN", "program": "dft", "known_error": "In our tests on 21 metals, its reflectance near 633 nm missed the measured one by 4 percentage points in the median, but by 19 to 28 in copper, TiN and AuAl₂, and in an earlier test by 38 in VN."}, "notes": ["The spectrum is that of independent particles, without local fields or spin–orbit coupling. The free electrons' damping isn't calculated, but taken as 0.1 eV. The transitions between bands are smeared by 0.1 eV, and their lifetimes, which would smooth peaks and dips, are left out.", "A reflectance is a flat surface's at normal incidence, and the colour is that of its mirror reflection in daylight. They and ε are means over polarisations. The film is free-standing and has that mean ε, and the sunlight is AM1.5G. The sphere is far smaller than the wavelength, and a value for a range is a mean over photon energy.", "r²SCAN puts the filled d bands of Cu too high, so any transitions from them begin too low, in a true metal by some tenths of an eV.", "The lowest plasmon is taken as the first energy at which ε₁ rises through zero with an ε₂ under 2, or under 5 if that zero is sharp. The strongest peak of energy loss can lie far higher."], "structure": {"cell": {"a": 7.747, "c": 5.483}, "sites": [["Cu", "1a", 0, 0, 0], ["Cu", "1b", 0.5, 0.5, 0], ["Cu", "4i", 0.2516, 0.2516, 0.5], ["Ti", "1c", 0.5, 0.5, 0.5], ["Ta", "1d", 0, 0, 0.5], ["S", "4j", 0.2426, 0, 0.2582], ["S", "4k", 0.2617, 0.5, 0.2607]], "relaxed_in": "r²SCAN", "starting_structure": "a guess, made by putting other elements into another crystal's structure, and relaxing or resizing it with learned potentials"}, "values": {"unscreened_plasma_energy_of_free_electrons_eV": 1.57, "polarisation_of_plasmon_and_onset": "none, as they are those of the mean ε", "lowest_plasmon_eV": 0.67, "interband_onset_eV": null, "width_of_clear_window_above_plasmon_eV": 0.43, "reflectance_percent": {"450 nm": 31, "550 nm": 22, "633 nm": 21, "650 nm": 21}, "permittivity_at_633_nm": {"ε1": 7.0, "ε2": 0.9}, "interband_ε2": {"0.5 eV": 2.0, "0.75 eV": 0.34, "1 eV": 0.47, "1.25 eV": 1.6, "1.5 eV": 0.45, "2 eV": 0.9, "3 eV": 6.0, "5 eV": 4.4}, "colour_CIELAB": {"L*": 54, "a*": 2, "b*": -13, "C*": 13}, "sunlight_absorbed_by_an_opaque_piece_percent": 79, "daylight_through_a_10_nm_film_percent": 84, "width_of_hyperbolic_range_eV": 0.0, "absorption_of_a_small_sphere_in_water_um2_per_um3": {"400 to 700 nm": 2.5, "700 to 1350 nm": 1.5}, "mean_interband_ε2_from_800_to_2500_nm": 0.86}, "ground_state": {"method": "r²SCAN", "program": "dft", "energy_above_hull_meV_per_atom": 12, "magnetic_order": "none"}, "notes_on_the_results": {"notes": ["With the transitions between bands, the lowest plasmon lies at 0.67 eV, where the mean ε₁ rises through zero and ε₂, with the free electrons' part, is 1.5. By axis, the lowest plasmons are: 0.66 eV across c and 0.68 eV along c.", "Up to 8 eV, the mean ε₂ of the transitions between bands has local peaks of 1.6 at 1.2 eV, 0.87 at 2.0 eV, 12 at 4.0 eV and 7.8 at 6.6 eV. It is already over 1 at 0.3 eV, the lowest energy that is looked at, so no onset is given. But it falls under 1 higher up. Counting only energies below 5 eV, it stays there longest from 1.37 eV, and that stretch ends at 2.63 eV. It stays under 1 from the plasmon up to 1.10 eV, which is a clear window of 0.43 eV.", "Between 0.5 and 5 eV, a small sphere of it in water absorbs with its most prominent peak at 0.56 eV, where its cross-section for each volume is 19 μm² per μm³ and ε is −3.1 + 3.0i for the polarisation that absorbs most. By 5 eV that cross-section has risen further, to 61. The sphere's plasmon needs ε₁ near −3.5 and a small ε₂.", "From 4.07 eV to 4.14 eV, ε₁ is negative for one polarisation and positive for another. But to count as hyperbolic it has to be larger in size than ε₂ in both, and no such range is 0.05 eV wide. Within that stretch it comes nearest at 4.11 eV, where ε is 0.27 + 8.4i across c and −0.23 + 8.3i along c.", "The remaining notes are on the crystal's structure and ground state.", "The ground state's Fermi level lies about 0.2 eV below a gap of about 2.1 eV, with 1 hole between them for every 16 atoms."]}, "run_times": {"this_property": ["r²SCAN single point with independent-particle optics (16 atoms, 180 k-points, 45-point k-mesh for the optics, 198 bands, k·p interpolation between the k-points): 2.0 min on 4 vCPUs (AMD EPYC)."]}}